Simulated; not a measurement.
{"film": "amorphous In–Ga oxide (In:Ga = 1:5)", "defect": "one added H", "series": "Added H atoms in amorphous In–Ga oxide (In:Ga = 1:5), from site to site", "method": "Plane-wave PAW DFT in our DFT code, at the one k-point (¼, ¼, ¼) and at the film's own fixed lattice. r²SCAN found the structures, with the middle of a smooth cutoff at 330 eV in the searches and then at 540 eV. HSE06, DD-PBE0 and HISS are single points at those structures, at 510 eV. DD-PBE0 has 1/ε∞ = 0.298 of exact exchange, by the film's calculated ε∞, and HISS is a double range-separated hybrid. An even number of electrons was relaxed without spin, and then tested for a lower magnetic state in r²SCAN, but in the hybrids only at saddles with a narrow gap. \"HSE06, relaxed\" is no single point, but has each structure converged again in HSE06. At each charge DFT relaxed starting structures about the site, and for a full shell that stayed there a learned potential proposed more. The lowest form at the site was taken, which needn't be the lowest in the cell. Where hops were searched, it then settled, step by step, into any lower minimum that it reaches with its electrons kept, either over less than 0.2 eV or, if that minimum is no hop away, by a way no higher than its lowest hop. Values are for the settled form unless they say otherwise. H was searched throughout one sphere, of radius 3.5 Å about an O, so its forms lie at different places. At +1 it's a hydroxyl. At −1 it was searched as H⁻ on metal, and separately as a hydroxyl beside two electrons that metals trap within 4.2 Å of the H, and a level takes the lower of those in each method unless it says otherwise. That second search mostly began by drawing two metals together as the O between them made way. It had no learned potential, hops or settling, so how fast its form arises is unknown, and charge 0 wasn't started from it. A hop moves an O or H by over 1.5 Å to another site, or changes what an H is bonded to. It keeps any trapped electrons at every minimum and saddle on its way, and in r²SCAN has a barrier back of at least 0.15 eV. Its barrier is r²SCAN's highest saddle over the start, with no zero-point energy or correction for images. Where it has several, those within 0.1 eV of that one were tested too, and some lower ones, as where its prefactor is large. Its rate adds the waiting time over any of them that lengthens the wait by a quarter or more in some method. An untested one may still be the slowest. A rate is along that one way, and counts no time in any minimum but the start. A hop's end may fall further. A single hop may be undone, so these aren't the activation energies of diffusion. Climbing-image nudged elastic bands (NEBs) ran towards the likeliest neighbouring minima. A saddle was sought at each hump, and any that converged was relaxed down both sides, until saddles, or NEBs with no hump, joined the two ends, or a few rounds had run. The lowest hops found are given, with each sort of end in turn. Rates are from harmonic transition-state theory with quantum modes and no thermal expansion, times Skodje and Truhlar's tunnelling factor for a parabolic barrier. A prefactor is one saddle's rate divided by exp(−barrier/kT), so it includes the zero-point energy, which the barrier leaves out. Every method's rate has r²SCAN's prefactor, in which any other mode within 15 cm⁻¹ of zero counts as 15. The modes are the whole cell's, at the lower cutoff. Structures and charges are r²SCAN's. In, Ga and Zn count as bonded to O within 2.65, 2.35 and 2.5 Å, and to H within 2.45, 2.2 and 2.25. A bond to O is broken or made if it passes that by 0.15 Å on both sides. Coordinates are in Å from the O, the vacant site, the H or the middle of two H.", "film's_making": "The film is modelled by 8 cubic, periodic and stoichiometric cells of 180 atoms, with no surface and no hydrogen of their own. A learned potential cooled each from a melt, at 10 K/ps from 1,900 to 700 K, at no pressure. r²SCAN relaxed the cells to zero pressure, though a cube keeps a shear stress of about 1 GPa, and aged them: it put a vacancy (neutral, and +2) or a proton at each O, or a hydride beside each metal atom, relaxed, undid that and relaxed again, and kept any form that was over 0.04 eV lower with no O–O or metal–metal bond. A wider search can still find lower ones. A sputtered or ALD film isn't made so, and its structure may differ.", "known_errors": "At 34 sites r²SCAN's search was repeated with twice the effort and another seed. Of their 50 lowest barriers, 37 stayed within 0.05 eV. The rest moved by a median of 24%, and three several-fold, mostly as the defect began in another form. At the full cutoff and with opposite finite differences, 12 hops' r²SCAN prefactors moved by 0.08 of a decade (root mean square; 20%), but the harmonic approximation itself wasn't tested. Converged again in cells eight times as large, in r²SCAN at the lower cutoff, 61 barriers moved by 0.10 eV (root mean square; 12% of their mean), and most where the defect rearranges the film widely. Nine more had saddles whose filled level lay over r²SCAN's conduction edge or within 0.3 eV of it, and at least four of those ionised. Even with their electrons kept at the defect, the nine fell by 25% on average (17% in HSE06 at those structures), and two by over 75%. At the same structures, 31 r²SCAN barriers differed in VASP by 0.05 eV (root mean square; 6%). Against the RPA at the same structures, 36 barriers of defects with H were on average 12% lower in r²SCAN, and 7 to 8% in HSE06 and DD-PBE0, while HISS's scattered by 12%. For 24 of bare vacancies, the root mean square difference was 5% in HSE06 and DD-PBE0, 10% in r²SCAN and 14% in HISS. ", "lab_check": "We found no measurement of single hops in a film, or of H⁻'s, so only H⁺'s long-range diffusion was tested. For H⁺ in crystalline In₂O₃, HSE06's diffusivity at 450 °C was 6 times the measured one, within our bar of 30 times, but its activation energy was 44% (0.21 eV) too high, which misses our bar of 25%. In amorphous InGaZnO₄, HSE06's diffusivity (a geometric mean of eight cells) was off from four measured ones by a factor of 12 (from the logarithms' root mean square), within the bar of 30, being about 12 times too low at 100 °C and 19 times too high at 400. Its activation energy was 54% (0.44 eV) over the slope through those four, which misses the bar of 25%, and the other methods' were 46 to 68% over. The search was widened after the first comparison, in which HSE06 had a factor of 14 and 61%. The four are from one study, by way of a later paper's figure, of films rich in H whose ratio we took to be 1:1:1, and don't lie on one line: deuterium's slope up to 200 °C is 0.89 eV, and H's from 300 °C is 1.29. In crystalline ZnO, where we set no bar as measured slopes disagree, HSE06's diffusivity at 300 °C was about 85 times two measured ones, which traps may lower. Models of films' anneals and transistors' drift that were built on like calculations have missed their tests against measurements.", "cell": {"atoms": "In12 Ga60 O108", "side_Å": 13.06, "film's_density_g/cm³": 5.5}, "site": "cell 4, site 73, an O that was chosen at random, apart from its cell's others", "charges": [{"charge": "+1", "start": {"hydrogen_is": "a hydroxyl", "hydrogen": [{"nearest_O_Å": 0.995, "next_O_Å": 1.57, "between_those_O_Å": 2.52, "nearest_O's_metals": "Ga at 1.95 Å (4 O), Ga at 2.24 Å (5 O), In at 2.24 Å (6 O)", "Bader_charge_e": 0.63}]}, "search": "14 relaxations at neighbouring places, 31 NEBs and 37 saddles", "hops": [{"hop": "the proton moves to another O", "saddles_on_the_way": 2, "H_moves_Å": [3.41], "film's_change": {"furthest_move": "O by 0.82 Å", "move_over_0.5_Å": "2 O and 1 Ga", "bonds_broken": "1 In–O and 1 Ga–O", "bonds_made": "1 Ga–O"}, "saddle": {"its_unstable_mode_moves_most": "H", "hydrogen": [{"nearest_O_Å": 1.08, "next_O_Å": 1.42, "between_those_O_Å": 2.44, "nearest_O's_metals": "Ga at 1.97 Å (4 O), Ga at 1.98 Å (5 O), In at 2.22 Å (5 O)", "Bader_charge_e": 0.59}], "atoms_within_3.5_Å_of_the_moving_H_xyz": "H 0.00 0.00 0.00; O 0.44 0.69 0.71; O -0.79 -0.35 -1.13; Ga -1.14 1.61 -0.05; Ga 0.62 -1.57 -1.38; O -2.28 0.45 0.83; O -0.12 -2.61 -0.08; O 2.19 -0.59 -1.38; In 2.62 0.28 0.49; Ga 0.33 0.35 2.64; In -2.20 -1.64 -0.07; O -0.74 2.34 -1.71; Ga -0.05 -2.89 1.77; O 0.05 -1.43 3.08; O 2.20 0.13 2.64", "imaginary_wavenumber_cm⁻¹": 168}, "end": {"hydrogen_is": "a hydroxyl", "hydrogen": [{"nearest_O_Å": 1.005, "next_O_Å": 1.68, "between_those_O_Å": 2.68, "nearest_O's_metals": "Ga at 1.98 Å (5 O), Ga at 2.17 Å (5 O), In at 2.24 Å (5 O)", "Bader_charge_e": 0.6}]}, "end_over_the_start_eV": {"r²SCAN": 0.8, "HSE06": 0.84, "DD-PBE0": 0.9, "HISS": 1.06, "HSE06, relaxed": 0.83}, "barrier_eV": {"r²SCAN": 1.34, "HSE06": 1.38, "DD-PBE0": 1.41, "HISS": 1.49, "HSE06, relaxed": 1.38}, "barrier's_range_across_methods": {"eV": 0.15, "percent_of_their_mean": 11}, "zero-point_change_eV": -0.07, "rates": {"100 °C": {"prefactor_THz": 58.0, "log10_of_the_rate_per_second": {"r²SCAN": -4.4, "HSE06": -4.9, "DD-PBE0": -5.3, "HISS": -6.4, "HSE06, relaxed": -4.9}, "range_in_decades": 2.0, "H's_rate_over_D's": 1.8}, "250 °C": {"prefactor_THz": 33.0, "log10_of_the_rate_per_second": {"r²SCAN": 0.6, "HSE06": 0.2, "DD-PBE0": -0.1, "HISS": -0.8, "HSE06, relaxed": 0.2}, "range_in_decades": 1.4, "H's_rate_over_D's": 1.5}, "400 °C": {"prefactor_THz": 25.0, "log10_of_the_rate_per_second": {"r²SCAN": 3.3, "HSE06": 3.0, "DD-PBE0": 2.8, "HISS": 2.2, "HSE06, relaxed": 3.1}, "range_in_decades": 1.1, "H's_rate_over_D's": 1.4}}}, {"hop": "the proton moves to another O", "saddles_on_the_way": 2, "H_moves_Å": [2.74], "film's_change": {"furthest_move": "Ga by 0.99 Å", "move_over_0.5_Å": "1 Ga and 3 O", "bonds_broken": "1 In–O and 2 Ga–O", "bonds_made": "2 Ga–O"}, "saddle": {"its_unstable_mode_moves_most": "H", "hydrogen": [{"nearest_O_Å": 1.219, "next_O_Å": 1.25, "between_those_O_Å": 2.46, "nearest_O's_metals": "Ga at 1.86 Å (4 O), Ga at 2.02 Å (5 O)", "Bader_charge_e": 0.61}], "atoms_within_3.5_Å_of_the_moving_H_xyz": "H 0.00 0.00 0.00; O -0.71 -0.38 0.91; O 0.67 0.21 -1.03; Ga 0.36 -1.86 1.32; Ga -1.90 1.19 -0.73; Ga -1.06 -1.87 -1.46; O -1.47 2.01 0.86; O 2.05 -1.15 1.29; O -2.36 -0.56 -1.22; O 0.16 -2.75 -0.35; Ga -1.19 0.90 2.40; In 2.67 -0.56 -0.77; Ga 0.59 0.22 -2.98; O -1.34 2.14 -2.17; O -0.01 -1.61 -2.92; O 0.27 0.33 3.40", "imaginary_wavenumber_cm⁻¹": 980}, "end": {"hydrogen_is": "a hydroxyl", "hydrogen": [{"nearest_O_Å": 0.972, "next_O_Å": 2.01, "between_those_O_Å": 2.95, "nearest_O's_metals": "Ga at 1.99 Å (5 O), In at 2.11 Å (5 O)", "Bader_charge_e": 0.58}]}, "end_over_the_start_eV": {"r²SCAN": 1.08, "HSE06": 1.14, "DD-PBE0": 1.2, "HISS": 1.37, "HSE06, relaxed": 1.12}, "barrier_eV": {"r²SCAN": 1.45, "HSE06": 1.53, "DD-PBE0": 1.61, "HISS": 1.81, "HSE06, relaxed": 1.53}, "barrier's_range_across_methods": {"eV": 0.37, "percent_of_their_mean": 23}, "zero-point_change_eV": -0.17, "rates": {"100 °C": {"prefactor_THz": 1600.0, "log10_of_the_rate_per_second": {"r²SCAN": -4.4, "HSE06": -5.4, "DD-PBE0": -6.6, "HISS": -9.3, "HSE06, relaxed": -5.4}, "range_in_decades": 4.9, "H's_rate_over_D's": 4.9}, "250 °C": {"prefactor_THz": 330.0, "log10_of_the_rate_per_second": {"r²SCAN": 0.6, "HSE06": -0.2, "DD-PBE0": -1.0, "HISS": -3.0, "HSE06, relaxed": -0.2}, "range_in_decades": 3.5, "H's_rate_over_D's": 3.0}, "400 °C": {"prefactor_THz": 160.0, "log10_of_the_rate_per_second": {"r²SCAN": 3.4, "HSE06": 2.8, "DD-PBE0": 2.1, "HISS": 0.6, "HSE06, relaxed": 2.8}, "range_in_decades": 2.7, "H's_rate_over_D's": 2.3}}}, {"hop": "the proton moves to another O", "saddles_on_the_way": 1, "H_moves_Å": [3.08], "film's_change": {"furthest_move": "O by 0.50 Å", "bonds_broken": "1 Ga–O"}, "saddle": {"its_unstable_mode_moves_most": "H", "hydrogen": [{"nearest_O_Å": 1.065, "next_O_Å": 1.41, "between_those_O_Å": 2.45, "nearest_O's_metals": "Ga at 1.87 Å (4 O), Ga at 1.87 Å (4 O)", "Bader_charge_e": 0.63}], "atoms_within_3.5_Å_of_the_moving_H_xyz": "H 0.00 0.00 0.00; O -0.31 0.73 0.71; O 0.73 -0.75 -0.94; Ga 1.27 1.66 0.34; In -0.19 -2.35 0.05; Ga -1.03 0.73 2.43; O 2.48 0.58 1.19; O 1.52 2.15 -1.42; Ga 2.44 -1.53 -1.02; O -2.23 -2.02 0.64; O 1.96 -2.83 0.18", "imaginary_wavenumber_cm⁻¹": 105}, "end": {"hydrogen_is": "a hydroxyl", "hydrogen": [{"nearest_O_Å": 0.971, "next_O_Å": 2.48, "between_those_O_Å": 2.73, "nearest_O's_metals": "Ga at 1.90 Å (4 O), Ga at 1.99 Å (5 O), In at 2.53 Å (6 O)", "Bader_charge_e": 0.6}]}, "end_over_the_start_eV": {"r²SCAN": 0.87, "HSE06": 0.89, "DD-PBE0": 0.92, "HISS": 1.03, "HSE06, relaxed": 0.87}, "barrier_eV": {"r²SCAN": 1.52, "HSE06": 1.48, "DD-PBE0": 1.5, "HISS": 1.56}, "barrier's_range_across_methods": {"eV": 0.09, "percent_of_their_mean": 6}, "zero-point_change_eV": -0.08, "rates": {"100 °C": {"prefactor_THz": 310.0, "log10_of_the_rate_per_second": {"r²SCAN": -6.0, "HSE06": -5.5, "DD-PBE0": -5.8, "HISS": -6.6}, "range_in_decades": 1.2, "H's_rate_over_D's": 1.9}, "250 °C": {"prefactor_THz": 180.0, "log10_of_the_rate_per_second": {"r²SCAN": -0.4, "HSE06": 0.0, "DD-PBE0": -0.2, "HISS": -0.8}, "range_in_decades": 0.8, "H's_rate_over_D's": 1.5}, "400 °C": {"prefactor_THz": 130.0, "log10_of_the_rate_per_second": {"r²SCAN": 2.8, "HSE06": 3.0, "DD-PBE0": 2.9, "HISS": 2.4}, "range_in_decades": 0.6, "H's_rate_over_D's": 1.4}}, "notes": ["At the saddle, a run in relaxed HSE06 failed."]}]}, {"charge": "−1", "start": {"hydrogen_is": "H on metal", "hydrogen": [{"nearest_O_Å": 2.573, "its_metals": "Ga at 1.59 Å (3 O), In at 2.34 Å (5 O)", "Bader_charge_e": -0.44}]}, "search": "22 relaxations at neighbouring places, 20 NEBs and 20 saddles", "ionising": "It can give electrons to the conduction band, as it becomes a hydroxyl. In r²SCAN the lowest such way found has its top 1.57 eV over the start. That is only an upper bound, and has no rate, since the band lies well over its true edge at this k-point.", "hops": [{"hop": "from H on metal to a hydroxyl", "saddles_on_the_way": 2, "H_moves_Å": [2.0], "film's_change": {"furthest_move": "Ga by 0.92 Å", "move_over_0.5_Å": "3 Ga and 5 O", "bonds_broken": "2 In–O and 3 Ga–O", "bonds_made": "3 Ga–O"}, "saddle": {"its_unstable_mode_moves_most": "H", "hydrogen": [{"nearest_O_Å": 1.398, "next_O_Å": 2.83, "between_those_O_Å": 3.76, "nearest_O's_metals": "Ga at 1.87 Å (4 O), Ga at 1.93 Å (5 O), Ga at 2.07 Å (5 O)", "its_metals": "In at 1.81 Å (3 O)", "Bader_charge_e": 0.06}], "atoms_within_3.5_Å_of_the_moving_H_xyz": "H 0.00 0.00 0.00; O -1.30 -0.03 -0.52; In 1.60 -0.78 0.34; Ga -0.67 -0.07 -2.34; O 0.71 -1.39 2.36; O 1.22 -0.12 -2.55; Ga -2.79 0.87 0.15; Ga -2.24 -1.87 -0.61; O -1.07 -2.83 0.52; O -1.15 -2.00 -2.10; Ga -0.98 -2.06 2.25; O -0.69 1.80 -2.72; O 1.87 -2.71 -0.63; O -0.58 3.31 0.20; O -2.43 1.64 1.83; O -2.49 -0.97 2.22; O 3.38 0.29 0.77", "imaginary_wavenumber_cm⁻¹": 789}, "end": {"hydrogen_is": "a hydroxyl", "hydrogen": [{"nearest_O_Å": 0.988, "next_O_Å": 2.97, "between_those_O_Å": 3.7, "nearest_O's_metals": "Ga at 1.96 Å (5 O), Ga at 2.01 Å (5 O), Ga at 2.25 Å (5 O)", "Bader_charge_e": 0.53}], "trapped_electrons": {"of_the_highest_filled_level": "In with 3 O has 30% (and gains 0.91 e)"}}, "end_over_the_start_eV": {"r²SCAN": 0.63, "HSE06": 0.52, "DD-PBE0": 0.59, "HISS": 0.76, "HSE06, relaxed": 0.52}, "barrier_eV": {"r²SCAN": 1.04, "HSE06": 0.97, "DD-PBE0": 1.01, "HISS": 1.15, "HSE06, relaxed": 0.98}, "barrier's_range_across_methods": {"eV": 0.18, "percent_of_their_mean": 18}, "zero-point_change_eV": -0.06, "rates": {"100 °C": {"prefactor_THz": 15.0, "log10_of_the_rate_per_second": {"r²SCAN": -0.8, "HSE06": 0.1, "DD-PBE0": -0.4, "HISS": -2.3, "HSE06, relaxed": -0.1}, "range_in_decades": 2.4, "H's_rate_over_D's": 2.4}, "250 °C": {"prefactor_THz": 8.4, "log10_of_the_rate_per_second": {"r²SCAN": 2.9, "HSE06": 3.6, "DD-PBE0": 3.2, "HISS": 1.9, "HSE06, relaxed": 3.5}, "range_in_decades": 1.7, "H's_rate_over_D's": 1.8}, "400 °C": {"prefactor_THz": 6.4, "log10_of_the_rate_per_second": {"r²SCAN": 5.0, "HSE06": 5.6, "DD-PBE0": 5.3, "HISS": 4.2, "HSE06, relaxed": 5.4}, "range_in_decades": 1.4, "H's_rate_over_D's": 1.6}}, "notes": ["At the end, in r²SCAN, the highest filled level lies over the conduction edge or within 0.3 eV of it, so in a larger cell the band may take its electrons."]}, {"hop": "H moves among the metals", "saddles_on_the_way": 2, "H_moves_Å": [3.42], "film's_change": {"furthest_move": "Ga by 0.98 Å", "move_over_0.5_Å": "1 Ga, 3 O and 1 In", "bonds_broken": "1 In–O and 1 Ga–O", "bonds_made": "3 Ga–O"}, "saddle": {"its_unstable_mode_moves_most": "H", "hydrogen": [{"nearest_O_Å": 2.164, "its_metals": "In at 1.86 Å (4 O), In at 1.99 Å (5 O)", "Bader_charge_e": -0.45}], "atoms_within_3.5_Å_of_the_moving_H_xyz": "H 0.00 0.00 0.00; In -1.09 -0.17 1.50; In -0.74 -0.43 -1.79; O 1.13 0.68 -1.71; O -1.79 -1.39 -0.06; Ga 2.34 -0.17 -0.52; O -0.20 1.78 1.73; O 2.36 -0.04 1.34; O 0.11 -1.32 2.70; Ga 1.65 1.58 1.99; O 2.16 -1.86 -1.35; Ga 1.25 2.53 -1.48; O 2.18 2.51 0.26", "imaginary_wavenumber_cm⁻¹": 246}, "end": {"hydrogen_is": "H on metal", "hydrogen": [{"nearest_O_Å": 2.423, "its_metals": "Ga at 1.66 Å (4 O), In at 2.07 Å (4 O)", "Bader_charge_e": -0.48}]}, "end_over_the_start_eV": {"r²SCAN": 0.97, "HSE06": 0.99, "DD-PBE0": 0.99, "HISS": 1.0}, "barrier_eV": {"r²SCAN": 1.43, "HSE06": 1.42, "DD-PBE0": 1.43, "HISS": 1.49, "HSE06, relaxed": 1.42}, "barrier's_range_across_methods": {"eV": 0.08, "percent_of_their_mean": 5}, "zero-point_change_eV": -0.04, "rates": {"100 °C": {"prefactor_THz": 27.0, "log10_of_the_rate_per_second": {"r²SCAN": -5.9, "HSE06": -5.7, "DD-PBE0": -5.9, "HISS": -6.7, "HSE06, relaxed": -5.8}, "range_in_decades": 1.0, "H's_rate_over_D's": 1.4}, "250 °C": {"prefactor_THz": 24.0, "log10_of_the_rate_per_second": {"r²SCAN": -0.4, "HSE06": -0.3, "DD-PBE0": -0.4, "HISS": -1.0, "HSE06, relaxed": -0.3}, "range_in_decades": 0.7, "H's_rate_over_D's": 1.3}, "400 °C": {"prefactor_THz": 23.0, "log10_of_the_rate_per_second": {"r²SCAN": 2.6, "HSE06": 2.8, "DD-PBE0": 2.7, "HISS": 2.2, "HSE06, relaxed": 2.7}, "range_in_decades": 0.6, "H's_rate_over_D's": 1.3}}, "notes": ["At the end, relaxing in HSE06 led to another structure, with a move of 0.6 Å, so that has no value."]}]}], "note_on_the_runs": "A run of rough relaxations has up to four, with the time of all and the steps of the longest.", "run_times": ["rough r²SCAN relaxations of a search, in our DFT code, 10 runs (181 atoms): 228 to 1,284 s each on 4 vCPUs (AMD EPYC, Intel Xeon).", "rough r²SCAN bands, with their saddles and descents, in our DFT code, 51 runs (181 atoms): 245 to 11,421 s each on 4 vCPUs (AMD EPYC, Intel Xeon).", "r²SCAN saddle search and single point, in our DFT code, 6 runs (181 atoms): 225 to 1,587 s each on 8 vCPUs (AMD EPYC, Intel Xeon).", "single points in HSE06, DD-PBE0, HISS, with the search for lower states, in our DFT code, 10 runs (181 atoms): 42 to 89 s each on one H100.", "HSE06 saddle search and single point, in our DFT code, 4 runs (181 atoms): 28 to 44 s each on one H100.", "r²SCAN relaxation and single point, in our DFT code, 5 runs (181 atoms): 173 to 532 s each on 8 vCPUs (AMD EPYC, Intel Xeon).", "HSE06 relaxation and single point, in our DFT code, 5 runs (181 atoms): 25 to 35 s each on one H100.", "the whole cell's rough r²SCAN force constants, by finite differences, in our DFT code, 7 runs (181 atoms): 213 to 274 s each on one H100."]}